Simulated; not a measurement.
{"formula": "C7H10CuN2O6", "space_group": "P-1", "property": "relaxed structure and formation energy", "method": {"name": "r²SCAN+rVV10", "program": "dft", "known_error": "On molecular and organic crystals with hydrogen in our tests, none with a Hubbard U, it put 14 formation energies 0.1 eV per atom below their measured enthalpies, and made volumes 5% too small, on average. Its competing phases and elements may have used any of our builds. Put on one zero, their energies agreed within 0.13 meV per atom in nine of ten, but about one magnetic run in fifty ended in another state."}, "notes": ["The hull is built from a list of measured and predicted phases of these elements, in the same method. Most of those were relaxed by a learned potential and then loosely by DFT, which in a few left the potential's cell as it was.", "In our tests the cohesive energies of 22 transition metals missed by 0.4 eV per atom on average, and a compound carries its elements' errors in proportion.", "The formation energy leaves out zero-point energy, which matters with so much hydrogen, and in our tests those of compounds rich in N–H bonds lay 0.06 to 0.19 eV per atom below their measured enthalpies.", "The cohesive energy is relative to free atoms, and not to free molecules.", "An organic compound can lie far above the hull and still keep, since its bonds change only over high barriers.", "The groups are judged by their atoms' distances, and leave out bonds to metals.", "A label such as N1 counts that element's sites, in the structure's order.", "The formation energy is relative to N₂ molecules, H₂ molecules, fcc Cu, graphite and O₂ molecules.", "Our list of phases has no other structure of this formula, so none was compared.", "r²SCAN binds monovalent Cu in oxides too weakly against divalent Cu and the metal, by about 0.1 eV for each Cu atom in our test against measurement. So it makes Cu₂O unstable against CuO and Cu, though the real one is stable.", "Its gap is called direct or indirect in the zone of the magnetic cell, which is twice as large as the crystal's primitive cell and folds its bands.", "Without a U, the gap in r²SCAN+rVV10 of a compound with moments on an open d shell can be several times too narrow.", "r²SCAN+rVV10 can choose the wrong magnetic order, or give one to a crystal that really has none."], "structure": {"cell": {"a": 7.232, "b": 7.923, "c": 9.049, "alpha": 112.46, "beta": 102.53, "gamma": 98.72}, "sites": [["N", "2i", 0.1194, 0.2533, 0.2892], ["N", "2i", 0.2907, 0.0238, 0.4013], ["H", "2i", 0.0557, 0.2551, 0.1776], ["H", "2i", 0.1037, 0.3668, 0.3844], ["H", "2i", 0.2621, 0.8165, 0.7085], ["H", "2i", 0.3006, 0.9969, 0.5038], ["H", "2i", 0.328, 0.9175, 0.3151], ["H", "2i", 0.3443, 0.1729, 0.1889], ["H", "2i", 0.3684, 0.0329, 0.823], ["H", "2i", 0.4067, 0.4125, 0.3349], ["H", "2i", 0.3936, 0.3096, 0.5631], ["H", "2i", 0.4341, 0.7787, 0.5336], ["Cu", "2i", 0.0127, 0.0225, 0.3141], ["C", "2i", 0.147, 0.3508, 0.7627], ["C", "2i", 0.1593, 0.3663, 0.9299], ["C", "2i", 0.2284, 0.5349, 0.7724], ["C", "2i", 0.267, 0.5614, 0.0514], ["C", "2i", 0.3205, 0.6625, 0.9521], ["C", "2i", 0.3303, 0.2696, 0.3078], ["C", "2i", 0.4104, 0.2141, 0.4458], ["O", "2i", 0.0694, 0.1967, 0.6326], ["O", "2i", 0.0846, 0.2322, 0.9562], ["O", "2i", 0.2224, 0.5801, 0.6537], ["O", "2i", 0.2616, 0.9464, 0.7201], ["O", "2i", 0.303, 0.6311, 0.2049], ["O", "2i", 0.4206, 0.8267, 0.0083]], "relaxed_in": "r²SCAN+rVV10", "before_relaxation": {"source": "a measured one from the Crystallography Open Database", "space_group": "P-1", "cell": {"a": 7.554, "b": 8.046, "c": 9.144, "alpha": 112.81, "beta": 103.16, "gamma": 99.5}, "sites": [["N", "2i", 0.1227, 0.2523, 0.2926], ["N", "2i", 0.2794, 0.0203, 0.3954], ["H", "2i", 0.0584, 0.2439, 0.193], ["H", "2i", 0.1157, 0.3566, 0.3741], ["H", "2i", 0.235, 0.811, 0.702], ["H", "2i", 0.299, 0.9982, 0.4862], ["H", "2i", 0.3034, 0.9284, 0.3143], ["H", "2i", 0.329, 0.174, 0.195], ["H", "2i", 0.341, 0.035, 0.821], ["H", "2i", 0.376, 0.373, 0.329], ["H", "2i", 0.394, 0.282, 0.532], ["H", "2i", 0.473, 0.798, 0.554], ["Cu", "2i", 0.0125, 0.0263, 0.3173], ["C", "2i", 0.1499, 0.3471, 0.7643], ["C", "2i", 0.1592, 0.3621, 0.9288], ["C", "2i", 0.2272, 0.53, 0.7755], ["C", "2i", 0.2612, 0.5567, 0.0523], ["C", "2i", 0.3126, 0.6595, 0.956], ["C", "2i", 0.3235, 0.2613, 0.3042], ["C", "2i", 0.404, 0.2044, 0.4371], ["O", "2i", 0.0757, 0.1911, 0.6329], ["O", "2i", 0.0877, 0.2279, 0.9527], ["O", "2i", 0.2236, 0.5738, 0.6584], ["O", "2i", 0.2496, 0.9378, 0.7206], ["O", "2i", 0.2954, 0.6253, 0.2048], ["O", "2i", 0.4067, 0.8244, 0.016]]}}, "values": {"formation_energy_eV_per_atom": -0.524, "energy_above_hull_meV_per_atom": 219, "cohesive_energy_eV_per_atom": 4.68, "band_gap_eV": 1.75, "gap_is_direct": true, "least_direct_gap_eV": 1.75, "density_g_per_cm3": 2.07, "volume_Å3_per_atom": 8.69, "magnetic_order": "antiferromagnetic", "kind_of_order_is_decided_in_this_method": true, "net_moment_μB_per_formula_unit": 0.0, "covalent_groups_of_non_metals_per_formula_unit": {"C2H8N2": 1, "H2O": 1, "C5O5": 1}, "dimensions_of_bonding": 0, "is_polar": false, "nearest_neighbours_Å": {"H–O": 0.99, "N–H": 1.02, "H–C": 1.09, "C–O": 1.23, "N–Cu": 1.99}, "neighbours": {"N1 and N2": "2 H at 1.02 Å (108 to 109° apart), 1 C at 1.47 to 1.48 Å and 1 Cu at 1.99 Å (C–N–Cu 107°)", "H1, H2, H4 and H5": "1 N at 1.02 Å, facing 1 O at 2.00 to 2.24 Å (N–H···O 146 to 168°)", "H3": "1 O at 0.99 Å, facing 1 O at 1.70 Å (O–H···O 168°)", "H6, H8, H9 and H10": "1 C at 1.09 Å", "H7": "1 O at 0.99 Å, facing 1 O at 1.75 Å (O–H···O 172°)", "Cu": "2 N at 1.99 Å and 4 O (2 at 2.01, 1 at 2.37 and 1 at 2.58 Å) [CuN₂O₄ octahedron, uneven bonds, angles 79 to 107°]", "C1, C2, C3, C4 and C5": "1 O at 1.23 to 1.26 Å and 2 C at 1.45 to 1.49 Å", "C6 and C7": "2 H at 1.09 Å (107 to 108° apart), 1 N at 1.47 to 1.48 Å and 1 C at 1.51 Å (N–C–C 107 to 108°)", "O1": "1 C at 1.26 Å and 2 Cu at 2.01 and 2.58 Å", "O2": "1 C at 1.25 Å and 1 Cu at 2.37 Å (C–O–Cu 102°)", "O3, O5 and O6": "1 C at 1.23 to 1.25 Å", "O4": "2 H at 0.99 Å (106° apart) and 1 Cu at 2.01 Å"}, "shortest_distances_of_other_pairs_Å": {"Cu–C": 2.76, "Cu–Cu": 3.56}, "lowest_mixture_of_other_formulas": [{"formula": "NH4HCO3", "space_group": "Pccn", "share_of_atoms": 0.769, "formation_energy_eV_per_atom": -0.965, "structure_is_from": "the Materials Project"}, {"formula": "C", "share_of_atoms": 0.192}, {"formula": "Cu", "share_of_atoms": 0.038}], "energy_above_that_mixture_meV_per_atom": 219}, "measured": ["Measured at 295 K: a = 7.554 Å, b = 8.046 Å, c = 9.144 Å, α = 112.81°, β = 103.16° and γ = 99.50° (Wang et al., Crystal Growth & Design, 2009; COD 4509087). The relaxed volume is 5.6% smaller. In the measured cell, the relaxed fractional coordinates put every atom but H within 0.15 Å of its measured place, and every H within 0.34 Å. A measured place of H is often rough, above all where it was found with X-rays, which hardly see H and put it too near the atom that it is bonded to."], "notes_on_the_results": {"notes": ["DFT reaches this structure both by itself and after a learned potential has taken the relaxation's first steps. No distortion of lower symmetry was looked for, except any that an order of spins or orbitals brings, so the crystal may be unstable against one.", "Its volume ends 6% smaller than in the measured structure from which it began. The calculation leaves out thermal and zero-point expansion.", "Through its 2 N and 4 O, Cu shares an edge with 1 Cu. That count leaves out C.", "The strongest bonds, judged by their lengths, form separate CuC₇O₆N₂H₁₀ groups, and the shortest contact between those is H–O at 1.70 Å. Between atoms other than H it is Cu–O at 2.58 Å."]}, "run_times": {"relaxation_and_ground_state": ["The learned potential PET-MAD, first guess at the structure, which DFT may not use (52 atoms): 43 s on 4 vCPUs (AMD EPYC).", "r²SCAN+rVV10 single point, 25 runs: from 6 s (52 atoms, 16 k-points, spin-polarised, light settings) to 29 s (104 atoms, 8 k-points, spin-polarised, light settings) on 16 vCPUs, summing to 5.1 min.", "r²SCAN+rVV10 relaxation, 5 runs (spin-polarised): from 27 s (52 atoms, 18 k-points, 10 steps) to 2.9 min (104 atoms, 48 k-points, 2 steps) on 16 vCPUs, summing to 6.0 min.", "r²SCAN+rVV10 single point with band energies, 2 runs (104 atoms, 48 k-points, spin-polarised): 44 s (bands at 7 k-points) and 3.2 min (bands at 82 k-points) on 16 vCPUs (AMD EPYC).", "Together these used 4.1 vCPU-hours."]}}